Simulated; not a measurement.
{"formula": "MnPdAuIn", "space_group": "F-43m", "property": "orbital make-up of the electronic states", "method": {"name": "r²SCAN, with Löwdin's projections of the states", "program": "our DFT code", "known_error": "In our tests on 61 crystals, our DFT code and VASP agreed within 0.05 eV on a centre and 1 point on a share nine times in ten, but another choice of orbitals often changes a share by 10 to 60% of itself, and typically moves a centre by 0.1 eV, or by 0.3 for an early metal's d and 0.7 for a metal's p."}, "notes": ["Our DFT code projects the states on free atoms' orbitals, made orthogonal by Löwdin's method, and our own script averages over energy, so counts and shares are approximate.", "A shell's centre is the mean energy of the middle 80% of its filled states, over all its element's atoms, and its marks are the means around their 10% and 90% points. Its count includes its share of the bonds, so a formally empty shell has one too.", "Energies are from the Fermi level, and states are counted down to −12 eV, or −17 for In 5s and In 5p. A shell may have gaps between its marks, so its centre is a mean and needn't be a level. Weight in a distant band can pull a mark far out, and the centre too.", "Densities of states are of both spins, and are converged to about 5%, except beside narrow peaks and in dips. Those at the Fermi level are averaged over about 0.1 eV, so beside a steep edge they take in its tail.", "The rest of the states lies in shells that aren't named, such as most elements' outer s, or in no orbital, as between the atoms. Most metals' empty p shells aren't projected on, so their neighbours' counts and shares take in part of that weight.", "These states are calculated without spin–orbit coupling, which would split Au 5d and In 5p.", "The remaining notes are on the crystal's structure and ground state.", "r²SCAN can give a metal moments that are too large, or that the real one lacks, and can choose the wrong order."], "values": {"filled_shells": {"Mn 3d": {"electrons_per_atom": 5.4, "centre_eV": -3.53, "lower_mark_eV": -5.3, "upper_mark_eV": -1.9}, "Pd 4d": {"electrons_per_atom": 9.4, "centre_eV": -3.11, "lower_mark_eV": -4.9, "upper_mark_eV": -1.8}, "Au 5d": {"electrons_per_atom": 9.6, "centre_eV": -5.33, "lower_mark_eV": -6.3, "upper_mark_eV": -3.4}, "In 5s": {"electrons_per_atom": 1.3, "centre_eV": -6.56, "lower_mark_eV": -8.9, "upper_mark_eV": -1.7}, "In 5p": {"electrons_per_atom": 2.6, "centre_eV": -3.65, "lower_mark_eV": -6.8, "upper_mark_eV": -0.6}}, "states_at_the_fermi_level_per_eV_per_atom": 0.36, "mean_states_per_eV_per_atom_in_ranges_from_the_fermi_level": {"−1.5 to 0 eV": 0.42, "−0.3 to 0 eV": 0.35, "0 to 0.3 eV": 0.37, "0 to 1.5 eV": 0.37}, "shares_at_the_fermi_level_percent": {"In 5p": 31, "Mn 3d": 23, "Pd 4d": 15, "In 5s": 6, "Au 5d": 5, "the rest": 20}, "states_at_the_fermi_level_per_eV_per_atom_of_its_element": {"Mn 3d": 0.33, "Pd 4d": 0.21, "Au 5d": 0.079, "In 5s": 0.08, "In 5p": 0.45}}, "structure": {"cell": {"a": 6.485}, "sites": [["Mn", "4a", 0, 0, 0], ["Pd", "4c", 0.25, 0.25, 0.25], ["Au", "4d", 0.75, 0.75, 0.75], ["In", "4b", 0.5, 0.5, 0.5]], "relaxed_in": "r²SCAN", "starting_structure": "a calculated one from the Alexandria database"}, "ground_state": {"method": "r²SCAN", "program": "our DFT code", "energy_above_hull_meV_per_atom": 49, "magnetic_order": "ferromagnetic"}, "notes_on_the_results": {"notes": ["Within 1.5 eV of the Fermi level the density of states, per eV and atom and averaged over about 0.1 eV, is highest (0.58) at −1.45 eV. Within 1.5 eV of the Fermi level it is lowest (0.31) at +1.05 eV."]}, "run_times": {"this_property": ["Our DFT code, r²SCAN single point with density of states (4 atoms, 10×10×10 k-mesh, 18×18×18 k-mesh for the density of states, spin-polarised): 36 s on 4 vCPUs (AMD EPYC)."]}}